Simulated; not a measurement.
{"property": "adsorption energy", "adsorbate": "Cl", "adsorbate_name": "chlorine atom", "adsorbate_formula": "Cl", "series": ["Adsorption of Cl on bare oxides, changing the oxide"], "definition": "The energy of the slab with one adsorbate, less those of the relaxed clean slab and the free adsorbate, so that a negative one means binding. It has no zero-point, thermal or spin–orbit term.", "method": "Plane-wave PAW DFT, with a dipole correction and Gaussian smearing of 0.01 eV, extrapolated to none. r²SCAN+rVV10 relaxed the slabs at a cutoff of 570 eV with the Γ point. rev-vdW-DF2, RPBE-D3, HSE06-D3 and ωB97M-V are self-consistent single points on those structures, at 510 eV (570 for ωB97M-V). D3 is the dftd3 library's, with zero damping for RPBE and Becke–Johnson damping for HSE06. The free adsorbate is in a box, at Γ. The DFT code's cutoffs are the middle of a smooth edge, and its single points have its search for lower electronic states. Its runs with the adsorbate are spin-polarised, with the total moment held.", "slab": "The slab was cut from the bulk crystal, with 3 trilayers, of which the lowest is held. Its back is bare and relaxed. Its cell has 72 O and 36 Zr, and one adsorbate on one side, which is 0.75 per nm².", "search": "DFT took a few steps in 10 trials, and went on to relax 2. The search didn't look for reactions with the surface or for sites beneath it, which may lie lower. Starts were put in contact, so a barrier may lie between the gas and a structure here.", "known_errors": "Against 25 measured energies of small molecules on bare MgO, TiO₂ and ZnO, r²SCAN+rVV10 passed our check. It missed them by 0.12 eV on average (20% of their mean), always binding too strongly, and changes between like cases by 0.08 eV (23%). The other methods' errors in the energies were 9% in rev-vdW-DF2, 17% in RPBE-D3, 24% in HSE06-D3 and 19% in ωB97M-V. None of those adsorbates had Cl, so this case counts as unchecked. In 76 adsorptions of molecules on silicon and, less often, its oxide and nitride, mostly weak ones, the mean differences from our values corrected to CCSD(T) were 8% (0.05 eV) for r²SCAN+rVV10, 10% for rev-vdW-DF2, 12% for ωB97M-V, 15% for RPBE-D3 and 17% for HSE06-D3. In 70 random cases, two searches that were at least as thorough as this one differed by over 0.05 eV in five (by up to 1.2 eV, or about 50%), and in a sixth only one of them found a minimum with the molecule whole. So a lower structure is missed in a few per cent or more. In 25 cases, 1.3 to 2 times the area moved the energy by 0.02 eV on average (1%), and 0.19 at most. In 27 cases on nine crystalline faces, a slab half as thick again moved it by 0.01 eV on average (1%) and 0.08 at most, but on rutile TiO₂(110) the thickness moved it by up to 0.3 eV (12%).", "adsorption_energy_eV": {"r²SCAN+rVV10": -1.69, "rev-vdW-DF2": -1.46, "RPBE-D3": -1.24, "HSE06-D3": -1.55, "ωB97M-V": -1.48}, "the_same_from_half_of_Cl2_eV": {"r²SCAN+rVV10": -0.38, "rev-vdW-DF2": -0.04, "RPBE-D3": 0.05, "HSE06-D3": -0.24, "ωB97M-V": -0.22}, "in_r²SCAN+rVV10": {"geometry": {"about": "A bond here is a distance within 0.4 Å of the sum of two covalent radii, or 0.3 Å with H.", "binding": "It is bonded to 3 Zr of the surface.", "bonds_to_the_surface": {"adsorbate Cl to surface Zr (which had bonds to 6 O)": {"ang": [2.57, 3.03], "bond_index_ICOBI": [0.54, 0.2]}, "adsorbate Cl to surface Zr (which had bonds to 7 O)": {"ang": [3.16], "bond_index_ICOBI": [0.13]}}, "height_of_its_lowest_Cl_over_the_outermost_O_ang": 0.82, "largest_move_in_the_slab_but_for_H_ang": {"O": 0.45}, "shortest_distance_to_its_periodic_images_ang": 11.97}, "parts_of_the_energy_eV": {"straining_the_slab": 2.09, "joining_the_two_in_those_shapes": -3.78}, "rVV10's_term_within_the_whole_eV": -0.2, "bader_charges_e": {"net_on_the_adsorbate's_atoms": -0.71, "at_its_closest_bonds_before_and_after": {"surface Zr (which had bonds to 6 O)": [2.65, 2.65], "surface Zr (which had bonds to 7 O)": [2.65, 2.65]}}, "shift_of_the_vacuum_level_on_adsorption_eV": 0.29, "moments_muB": {"free_adsorbate": 1.0, "clean_slab": 0.0, "slab_with_the_adsorbate": 1.0, "of_which_on_the_adsorbate_by_hirshfeld": 0.0, "largest_on_an_atom_of_the_slab": {"O": 0.8}}, "vibrations": {"about": "Harmonic and unscaled. The slab is fixed but for atoms bonded to the adsorbate (unless 6.5 or more times as heavy as their partner), so some modes are partly the slab's. The zero-point change is with all of it fixed. The adsorbed list has only modes with over 12% of their kinetic energy on the adsorbate. Modes against the surface are rough, and those under 100 cm⁻¹ aren't listed.", "adsorbed_per_cm": [292], "change_of_zero_point_energy_on_adsorption_eV": 0.03}, "other_relaxed_structures": [{"binding": "It is bonded to 1 Zr of the surface.", "closest_bonds": ["adsorbate Cl to surface Zr (which had bonds to 6 O), 2.64 Å"], "energy_from_the_same_zero_eV": -1.41}], "structure": {"about": "In Å, from the slab's nearest atom, with z along the outward normal.", "cell_ang": [[11.97, 0.0, 0.0], [-4.981, 11.115, 0.0], [0.0, 0.0, 26.0]], "adsorbate": ["Cl 0.49 1.28 2.17"], "nearest_atoms_of_the_slab": ["Zr 0.00 0.00 0.00", "O 2.08 -0.52 0.61", "O 1.99 3.42 0.78", "O -1.25 1.82 -0.24", "Zr 2.96 1.48 0.42", "O 1.24 1.53 -0.83", "Zr 0.03 3.44 -0.08", "O -1.08 4.23 1.32", "O -1.93 -0.51 0.45", "Zr -3.18 1.23 0.12"]}}, "orbital_levels_from_the_vacuum_eV": {"about": "A thin slab's edges differ from a thick crystal's, and may be those of either face. An empty level within 1.2 eV of the vacuum is left out.", "r²SCAN+rVV10": {"clean_slab_over_the_whole_zone": {"highest_filled": -6.85, "lowest_empty": -2.74}, "free_adsorbate": {"highest_filled": -8.41, "lowest_empty": -7.13}, "with_the_adsorbate_on_the_mesh": {"highest_filled": -7.16, "lowest_empty": -5.92, "shares_of_those_on_the_adsorbate": [0.27, 0.0]}}, "HSE06": {"clean_slab_over_the_whole_zone": {"highest_filled": -7.54, "lowest_empty": -2.34}, "free_adsorbate": {"highest_filled": -9.18, "lowest_empty": -6.64}, "with_the_adsorbate_on_the_mesh": {"highest_filled": -7.79, "lowest_empty": -5.33, "shares_of_those_on_the_adsorbate": [0.42, 0.0]}}}, "runs_below": "They are those on the slab with its adsorbate, and any that ran out of memory. The references' had like inputs, and are left out with their warnings. The first steps were stopped after six on purpose, which the DFT code can call a failure.", "run_times": ["relaxations with a learned potential, and not DFT, 2 runs (109 atoms): 1 to 11 s each on one shared H100.", "anneals by molecular dynamics, and relaxations with a learned potential, and not DFT (109 atoms): 35 s on one shared H100.", "search for poses with the learned potential PET-MAD-S 1.6.0 and D3 (109 atoms): 499 s on 16 vCPUs (AMD EPYC).", "r²SCAN+rVV10 first steps from several poses in the DFT code, 3 runs (109 atoms): 191 to 549 s each on 8 vCPUs (AMD EPYC).", "r²SCAN+rVV10 relaxation, 2 runs (109 atoms): 88 to 182 s each on 8 vCPUs (AMD EPYC).", "r²SCAN+rVV10 forces at displaced structures, for vibrations, in the DFT code (109 atoms): 956 s on 8 vCPUs (AMD EPYC).", "r²SCAN+rVV10 single point, 2 runs (109 atoms): 186 to 290 s each on 8 vCPUs (AMD EPYC).", "rev-vdW-DF2 and RPBE single points (109 atoms): 128 s on 8 vCPUs (AMD EPYC).", "HSE06 single point (109 atoms): 26 s on one H200.", "ωB97M-V single point (109 atoms): 90 s on one H200."]}